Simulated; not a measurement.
{"property": "binding of a point defect to a dislocation", "host": "C", "host_structure": "diamond-cubic", "dislocation": "90° Shockley partial", "burgers_vector": "1/6⟨112⟩, 1.45 Å long", "line": "⟨110⟩", "glide_plane": "{111}", "form": "glide set, with the double-period reconstruction", "defect": "N in place of C", "series": ["Substitutes for C, and its vacancy, at the 90° Shockley partial (double period) in diamond, by defect", "N in place of C at the dislocations of diamond, by dislocation", "Substitutional N at the 90° Shockley partial (double period) in diamond-cubic elements, by host"], "definition": "The defect's energy in the perfect crystal less that at its best place found at the core, each over the same cell without it, so that a positive value means attraction. The defect is defined by the atoms added and removed, and may take any shape. The main value has the Fermi level at the middle of each method's own gap, and on each side the charge that HSE06 makes stable there, among those found. The cores' own bands keep their filling.", "cell": "A periodic cell of 576 atoms, 10.1 Å long along the line, has two straight dislocations of opposite sign, joined by a ribbon of intrinsic stacking fault. Each lies 12 Å from the nearest other, and the cell was strained to cancel its mean stress, except along the line. One dislocation takes the defect.", "method": "Plane-wave PAW DFT in our DFT code, at 0 K, with no vibrations or spin–orbit coupling. Every run has a cutoff of 330 eV (the middle of its fade, and below the program's default for many elements) and Gaussian smearing of 0.01 eV. r²SCAN relaxed the structures, at its own lattice. The values in HSE06 and a dielectric-dependent r²SCAN hybrid (17.3% exact exchange, which is 1/ε∞ in r²SCAN) are single points on those. Each supercell's energy follows our DFT code's search for lower electronic states, magnetic ones included. The reference is a perfect supercell of 576 atoms with the same length along the line. Forces are under 0.02 eV/Å, at the k-point (¼, ¼, ¼). Charged cells have Kumagai and Oba's correction, with r²SCAN's static permittivity (a mean of 5.8), and the two cells are aligned by the potential at the atoms farthest from the cores. A charge counts only where our own test finds its carriers bound to the defect, and not spread through the cell or along a core. A carrier that only a hybrid's own relaxation would trap is missed.", "search": "At the core the learned potential PET-MAD made 79 relaxations, from unlike sites and from random leaps. At each charge of the main search another learned potential relaxed 59 starts. DFT relaxed 17 structures: the lowest of those and some sites picked for their strain or bonding, and at other charges its own lowest and some with a bond opened. The perfect crystal was searched likewise, with 7 in DFT.", "known_errors": "This kind of calculation missed its small check against measurements. In Si, r²SCAN binds neutral O 44% and neutral B 90% more strongly than measured, and neutral Au 53% more weakly, though measurements average over sites. A weaker check of sites, mostly against images of nitride alloys, passed with 9 of 10: in eight cases in GaN, AlN and diamond (four from one experiment) r²SCAN puts the solute on the observed side of the core, as its size alone would, and in GaN it picks the dislocation that gathers more Al, but not the one that gathers more Mg. Binding energies in other hosts, and the charge levels, are unchecked. In 15 repeats, a cell with 1.8 times the atoms changed r²SCAN's binding by 0.025 eV (3%) on average, and by up to 0.08 eV (20%) for a charged dopant in GaAs. In 5, a longer line changed it by 0.016 eV (1%) on average. In 29 random cases, two searches from different seeds, one twice as wide and neither with exchanges of atoms, gave main values within 0.05 eV in 25. For a vacancy and an interstitial in SiC they differed by 0.6 and 0.7 eV (19 and 66%). In 6 cases the energy at some charge differed by over 0.1 eV, so the other charges and the levels are less sure. On 67 bindings in 14 semiconductors, r²SCAN in VASP differed by 0.024 eV (2%) on average, and at most by 0.18 eV (43%), for Cu in InP. That leaves out five in which VASP ended in another spin state, and those in which it gave no value. In 58 tests of r²SCAN, PBEsol and RPBE on small cells, these settings gave forces within 0.5% of those at 600 eV with the default cores.", "charge": {"at_the_core": 0, "in_the_perfect_crystal": 1}, "binding_energy_eV": {"r²SCAN": 1.62, "HSE06": 1.44, "dielectric-dependent r²SCAN hybrid": 1.67}, "agreement": "All find attraction. They span 0.23 eV, or 15% of their mean size.", "by_charge": {"+1": {"r²SCAN at the core": "4 C at 1.48–1.57 Å, 0.0 μB", "r²SCAN in the perfect crystal": "4 C at 1.56 Å, 0.0 μB", "binding_eV": {"r²SCAN": 0.41, "HSE06": 0.43}}, "0": {"r²SCAN at the core": "3 C at 1.46–1.48 Å, 1.0 μB", "r²SCAN in the perfect crystal": "3 C at 1.47 Å, 1.0 μB", "binding_eV": {"r²SCAN": 2.23, "HSE06": 2.22}}, "−1": {"r²SCAN at the core": "3 C at 1.42–1.46 Å, 0.0 μB", "r²SCAN in the perfect crystal": "3 C at 1.44 Å, 0.0 μB", "binding_eV": {"r²SCAN": 3.16, "HSE06": 3.19}}}, "charge_levels": {"about": "Transitions between the charges that count, in eV above the perfect crystal's valence edge, so with no shallow, hydrogen-like ones. HSE06 has only the charges that r²SCAN makes stable, or nearly so, in or near its gap, at the core or in the crystal. The core's are given only within the window in which the clean core stays neutral, as judged by the clean array's bands and by opening a bond to trap two carriers.", "r²SCAN": {"crystal's_gap": 4.38, "in_the_perfect_crystal": {"+1/0": 2.8, "0/−1": 4.01}, "window": [0.01, 3.88], "at_the_core": {"+1/0": 0.98, "0/−1": 3.08}, "binding_eV_with_the_Fermi_level_at_the_window's_ends": [0.41, 3.02]}, "HSE06": {"crystal's_gap": 5.29, "in_the_perfect_crystal": {"+1/0": 3.43, "0/−1": 4.58}, "window": [0.01, 4.81], "at_the_core": {"+1/0": 1.63, "0/−1": 3.61}, "binding_eV_with_the_Fermi_level_at_the_window's_ends": [0.43, 3.19]}}, "by_place": {"about": "r²SCAN's binding at each unlike place that it relaxed, with the charge +1 there and in the perfect crystal.", "columns": ["x from the core's middle (Å)", "y", "the clean site's volume (% over the crystal's)", "nearest atoms", "binding (eV)"], "rows": [[-1.4, -2.7, -7.9, "4 C at 1.48–1.57 Å", 0.41], [-1.9, -0.7, 6.4, "4 C at 1.49–1.83 Å", 0.35], [2.0, -0.7, 6.2, "4 C at 1.49–1.78 Å", 0.35], [-2.0, -2.2, -5.2, "4 C at 1.51–1.57 Å", 0.34], [2.7, -0.1, -2.4, "4 C at 1.50–1.65 Å", 0.27], [0.4, -0.7, 2.6, "4 C at 1.49–1.78 Å", 0.27], [5.8, -6.2, -0.3, "4 C at 1.55–1.56 Å", 0.01, "between the dislocations"], [1.7, 2.0, 11.8, "3 C at 1.51–1.59 Å", -0.08]]}, "structures_in_r²SCAN": {"about": "Of the main states. Atoms are given in Å from the guest, with z along the line, and at the core y normal to {111}. The crystal's nearest neighbours are 1.54 Å apart. A Löwdin charge depends on its basis, and suits only a comparison of the two places.", "clean_core": {"period_ang": 5.03, "in_5.03_ang_of_line": {"rings_of_3_4_5_or_7_atoms": {"5": 4, "7": 8}, "atoms_without_their_four_usual_neighbours": {}}, "shortest_and_longest_bonds_ang": {"C–C": [1.48, 1.71]}, "least_and_greatest_bond_angle_deg": [94, 133]}, "at_the_core": {"ang_from_the_core's_middle": 2.1, "side": "the extra half-plane's (compressed)", "clean_site's_Voronoi_volume_percent_over_the_crystal's": 6.4, "clean_site's_neighbours": {"C": 4}, "electron's_potential_energy_at_the_clean_site_over_the_far_atoms'_eV": 0.05, "nearest_atoms": "3 C at 1.46–1.48 Å", "ang_off_its_site": 0.24, "host_atoms_that_moved_over_0.3_bonds": 0, "Lowdin_charge_e": -0.23, "moment_added_to_the_cell_muB": 1.0, "guest's_Hirshfeld_moment_muB": 0.08, "atoms": ["N 0.00 0.00 0.00", "C -0.06 -1.46 0.02", "C -0.55 0.59 1.23", "C -0.56 0.60 -1.23", "C 2.01 -0.08 -1.08", "C -2.04 0.13 -1.26", "C -2.05 0.13 1.26", "C 0.63 -2.01 -1.23", "C 0.65 -1.97 1.29", "C -1.49 -1.96 0.01", "C -0.31 2.14 -1.22", "C -0.31 2.14 1.24", "C 0.09 0.09 2.49", "C 0.14 0.09 -2.50", "C 2.52 0.57 0.15"]}, "in_the_perfect_crystal": {"nearest_atoms": "4 C at 1.56 Å", "ang_off_its_site": 0.0, "host_atoms_that_moved_over_0.3_bonds": 0, "Lowdin_charge_e": 0.0, "moment_added_to_the_cell_muB": 0.0, "charge_correction_eV": 0.2, "atoms": ["N 0.00 0.00 0.00", "C 0.00 1.56 0.00", "C 0.73 -0.52 1.27", "C 0.73 -0.52 -1.27", "C -1.47 -0.52 0.00", "C 1.46 2.05 0.00", "C -0.73 2.05 -1.26", "C -0.73 2.05 1.26", "C 2.18 0.00 -1.25", "C 2.18 0.00 1.25", "C 0.72 -2.06 -1.25", "C 0.72 -2.06 1.25", "C -2.18 0.00 -1.26", "C -2.18 0.00 1.26", "C -0.01 0.00 -2.52", "C -1.45 -2.06 0.00", "C -0.01 0.00 2.52"]}}, "run_times": ["r²SCAN relaxation of the host alone in the dipole's cell, with a search for lower electronic states, in our DFT code (576 atoms): 310 s on 8 vCPUs (AMD EPYC).", "a search of a defect's sites and shapes, with the learned potential PET-MAD, 2 runs (576 atoms): 216 to 478 s each on 16 vCPUs (AMD EPYC, Intel Xeon).", "r²SCAN relaxation of the defect in the dipole's cell, with a search for lower electronic states, in our DFT code, 17 runs (576 atoms): 14 to 23 s each on one H100.", "relaxations with a learned potential, and not DFT, 8 runs (576 atoms): 7 to 21 s each on one shared H100.", "r²SCAN relaxation of the host after the guest has left, in the dipole's cell, with a search for lower electronic states, in our DFT code (576 atoms): 17 s on one H100.", "HSE06 single point of the defect in the dipole's cell, with a search for lower electronic states, in our DFT code, 3 runs (576 atoms): 22 to 24 s each on one H100.", "HSE06 single point of the host alone in the dipole's cell, with a search for lower electronic states, in our DFT code (576 atoms): 22 s on one H200.", "r²SCAN relaxation of carriers that the clean core traps, in the dipole's cell, with a search for lower electronic states, in our DFT code, 2 runs (576 atoms): 314 to 429 s each on 8 vCPUs (AMD EPYC).", "dielectric-dependent r²SCAN hybrid single point of the defect in the dipole's cell, with a search for lower electronic states, in our DFT code (576 atoms): 27 s on one H100.", "dielectric-dependent r²SCAN hybrid single point of the host alone in the dipole's cell, with a search for lower electronic states, in our DFT code (576 atoms): 29 s on one H100.", "r²SCAN relaxation of the host alone in the perfect supercell, with a search for lower electronic states, in our DFT code (576 atoms): 261 s on 8 vCPUs (AMD EPYC).", "r²SCAN relaxation of the defect in the perfect supercell, with a search for lower electronic states, in our DFT code, 7 runs (576 atoms): 13 to 24 s each on one H100.", "HSE06 single point of the defect in the perfect supercell, with a search for lower electronic states, in our DFT code, 3 runs (576 atoms): 22 to 26 s each on one H100.", "HSE06 single point of the host alone in the perfect supercell, with a search for lower electronic states, in our DFT code (576 atoms): 25 s on one H200.", "dielectric-dependent r²SCAN hybrid single point of the defect in the perfect supercell, with a search for lower electronic states, in our DFT code (576 atoms): 27 s on one H100.", "dielectric-dependent r²SCAN hybrid single point of the host alone in the perfect supercell, with a search for lower electronic states, in our DFT code (576 atoms): 42 s on one H200."]}